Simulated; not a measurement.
{"formula": "Cu5Se2S2", "space_group": "Cm", "property": "relaxed structure and formation energy", "method": {"name": "r²SCAN", "program": "dft", "known_error": "On compounds other than oxides and halides in our tests, it missed measured formation enthalpies by 0.06 eV per atom and volumes by 1.6% on average. Its competing phases and elements may have used any of our builds. Put on one zero, their energies agreed within 0.13 meV per atom in nine of ten, but about one magnetic run in fifty ended in another state."}, "notes": ["DFT took every step of the relaxation. No distortion of lower symmetry was looked for, except any that an order of spins or orbitals brings, so the crystal may be unstable against one.", "The hull is built from a list of measured and predicted phases of these elements, in the same method. Most of those were relaxed by a learned potential and then loosely by DFT, which in a few left the potential's cell as it was.", "In our tests the cohesive energies of 22 transition metals missed by 0.4 eV per atom on average, and a compound carries its elements' errors in proportion.", "The states at the Fermi level are averaged over about 0.1 eV.", "A label such as Cu1 counts that element's sites, in the structure's order.", "The formation energy is relative to fcc Cu, trigonal Se and orthorhombic S₈.", "Our list of phases has no other structure of this formula, so none was compared."], "caution": "Some of these results are doubtful; see the notes after them.", "structure": {"cell": {"a": 8.151, "b": 17.369, "c": 5.881, "beta": 133.13}, "sites": [["Cu", "2a", 0, 0, 0], ["Cu", "2a", 0.208, 0, 0.7762], ["Cu", "4b", 0.1027, 0.1968, 1.0379], ["Cu", "4b", 0.1226, 0.1835, 0.5138], ["Cu", "4b", 0.2445, 0.3805, 0.2983], ["Cu", "4b", 0.4403, 0.1217, 0.5416], ["Se", "4b", 0.3412, 0.3819, 0.9925], ["Se", "4b", 0.3572, 0.1223, 1.0297], ["S", "2a", 0.3148, 0, 0.5063], ["S", "2a", 0.8454, 0, 0.5137], ["S", "4b", 0.3732, 0.2547, 0.5304]], "relaxed_in": "r²SCAN", "before_relaxation": {"source": "a calculated one from the Alexandria database", "space_group": "Cm", "cell": {"a": 8.085, "b": 18.736, "c": 5.379, "beta": 131.36}, "sites": [["Cu", "2a", 0, 0, 0], ["Cu", "2a", 0.2101, 0, 0.7498], ["Cu", "4b", 0.0913, 0.1884, 0.9507], ["Cu", "4b", 0.1072, 0.1868, 0.4646], ["Cu", "4b", 0.2652, 0.3777, 0.3487], ["Cu", "4b", 0.4343, 0.1221, 0.5328], ["Se", "4b", 0.3402, 0.3847, 0.9472], ["Se", "4b", 0.3611, 0.1167, 0.9749], ["S", "2a", 0.3415, 0, 0.486], ["S", "2a", 0.8471, 0, 0.472], ["S", "4b", 0.3509, 0.2499, 0.4473]]}}, "values": {"formation_energy_eV_per_atom": -0.156, "energy_above_hull_meV_per_atom": 85, "cohesive_energy_eV_per_atom": 3.54, "band_gap_eV": 0.0, "states_at_fermi_level_per_eV_per_atom": 0.67, "unenhanced_sommerfeld_coefficient_mJ_per_K2_per_mol_of_atoms": 1.57, "density_g_per_cm3": 5.9, "volume_Å3_per_atom": 16.88, "magnetic_order": "none", "dimensions_of_bonding": 3, "is_polar": true, "nearest_neighbours_Å": {"Cu–S": 2.2, "Cu–Se": 2.38}, "neighbours": {"Cu1 and Cu5": "2 S at 2.20 to 2.41 Å, 2 Se at 2.38 to 2.41 Å and 1 Cu at 2.65 to 2.77 Å [CuS₂Se₂, with angles of 98 to 148°]", "Cu2": "2 S at 2.21 and 2.27 Å, 2 Se at 2.39 Å and 1 Cu at 2.77 Å [CuS₂Se₂ tetrahedron, angles 99 to 125°]", "Cu3 and Cu6": "2 S at 2.30 to 2.36 Å, 2 Se at 2.39 to 2.59 Å and 2 Cu at 2.63 to 2.70 Å [CuS₂Se₂, with angles of 95 to 145°; more Se from 3.37 Å]", "Cu4": "2 S at 2.33 and 2.36 Å, 2 Se at 2.46 and 2.52 Å and 3 Cu (1 at 2.65 and 2 at 2.70 Å) [CuS₂Se₂, with angles of 96 to 127°]", "Se1": "5 Cu at 2.39 to 2.52 Å", "Se2": "5 Cu at 2.38 to 2.59 Å", "S1": "4 Cu (1 at 2.24, 1 at 2.27 and 2 at 2.30 Å)", "S2": "4 Cu (1 at 2.20, 1 at 2.21 and 2 at 2.27 Å)", "S3": "6 Cu at 2.33 to 2.41 Å"}, "lowest_mixture_of_other_formulas": [{"formula": "Cu3Se2S", "space_group": "Cmcm", "share_of_atoms": 0.444, "formation_energy_eV_per_atom": -0.239, "structure_is_from": "OQMD"}, {"formula": "Cu3S2", "space_group": "P-42_1m", "share_of_atoms": 0.37, "formation_energy_eV_per_atom": -0.267, "structure_is_by_analogy": true}, {"formula": "Cu3Se2", "space_group": "P-42_1m", "share_of_atoms": 0.185, "formation_energy_eV_per_atom": -0.191, "structure_is_from": "the Materials Project"}], "energy_above_that_mixture_meV_per_atom": 85}, "notes_on_the_results": {"notes": ["The crystal's relaxation moved far from the starting structure.", "Through their 2 Se and 2 S, Cu1 and Cu2 each share corners with 14 Cu (Cu–S/Se–Cu 78 to 116°). Through their 2 Se and 2 S, Cu3 and Cu4 each share edges with 3 Cu, and corners with 12 Cu (Cu–S/Se–Cu 70 to 174°). Through their 2 Se and 2 S, Cu5 and Cu6 each share an edge with 1 Cu, and corners with 14 Cu (Cu–Se/S–Cu 70 to 155°).", "No lower state came from starting with parallel or opposed spins."]}, "run_times": {"relaxation_and_ground_state": ["The learned potential PET-MAD, first guess at the structure, which DFT may not use (18 atoms): 27 s on 4 vCPUs (AMD EPYC).", "r²SCAN single point, 4 runs (18 atoms): from 24 s (32 k-points, spin-polarised) to 26 s (96 k-points, light settings) on 4 vCPUs (AMD EPYC), summing to 1.7 min.", "r²SCAN single point, 28 runs (18 atoms): from 13 s to 25 s (both of those: 96 k-points, spin-polarised, light settings) on 16 vCPUs (AMD EPYC), summing to 8.6 min.", "r²SCAN relaxation, 4 runs (18 atoms): from 12 s (60 k-points, 2 steps) to 45 s (147 k-points, 7 steps) on 16 vCPUs (AMD EPYC), summing to 1.7 min.", "r²SCAN single point with band energies (18 atoms, 147 k-points, bands at 230 k-points): 34 s on 16 vCPUs (AMD EPYC).", "Together these used 3.1 vCPU-hours."]}}